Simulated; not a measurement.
{"formula": "Li2PaTaO6", "space_group": "P2_1/c", "property": "effective masses", "method": {"name": "r²SCAN without spin–orbit coupling or phonons, as the bare bands' conductivity masses, averaged over each edge's carriers at 300 K", "program": "The DFT code and BoltzTraP2 26.3.1"}, "notes": ["A carrier's mass is the harmonic mean over directions.", "The distance to the next band is the least at one k-point, among the states within 0.1 eV of the edge.", "A density-of-states mass gives the effective density of states at 300 K, and can lie under the conductivity mass where a band isn't parabolic.", "In reality an actinide's 5f bands are much changed by spin–orbit coupling and by correlation, which are left out, so the figures for any edge that is made of them are only a rough guide.", "Coordinates of k are in the reciprocal axes of the conventional cell.", "The remaining notes are on the crystal's structure and ground state.", "Few compounds of Pa have been made, so a missing competing phase is likelier than usual.", "Where empty 5f levels set the gap, that in r²SCAN can be far narrower than a hybrid functional's, and we haven't tested it against measurement.", "With spin–orbit coupling a gap in r²SCAN is usually too narrow, so it needn't be nearer the real one than the gap without."], "caution": "Some of these results are doubtful; see the notes after them.", "structure": {"cell": {"a": 5.323, "b": 5.684, "c": 9.492, "beta": 124.06}, "sites": [["Li", "4e", 0.2436, 0.0276, 0.7462], ["Pa", "2a", 0, 0, 0], ["Ta", "2d", 0.5, 0, 0.5], ["O", "4e", 0.1337, 0.536, 0.7632], ["O", "4e", 0.2549, 0.1756, 0.564], ["O", "4e", 0.401, 0.699, 0.5655]], "relaxed_in": "r²SCAN", "starting_structure": "a calculated one from the Alexandria database"}, "values": {"electron_mass_mₑ": 8.6, "electron_masses_by_direction_mₑ": {"at 12° from the normal to the ab plane": 6.3, "along b": 10, "at 12° from a": 11}, "electron_density_of_states_mass_mₑ": 5.0, "effective_density_of_conduction_states_at_300_K_per_cm3": 2.8e+20, "conduction_bottom_at": "zone-boundary point k = (0.5, 0, 0)", "distance_to_the_next_conduction_band_eV": 0.0, "hole_mass_mₑ": 3.1, "hole_masses_by_direction_mₑ": {"along b": 2.5, "at 9° from the normal to the ab plane": 2.9, "at 9° from a": 4.5}, "hole_density_of_states_mass_mₑ": 4.0, "effective_density_of_valence_states_at_300_K_per_cm3": 2e+20, "valence_top_at": "zone-boundary point k = (0.5, 0, 0)", "distance_to_the_next_valence_band_eV": 0.0}, "ground_state": {"method": "r²SCAN", "program": "dft", "energy_above_hull_meV_per_atom": 66, "magnetic_order": "none"}, "notes_on_the_results": {"on_the_method": {"known_error": "We have no test on bands as narrow as its electrons' and holes', whose masses depend strongly on the functional, and whose real carriers often hop as small polarons."}}, "run_times": {"this_property": ["r²SCAN single point with band energies, 5 runs (20 atoms, 36 k-points): from 7 s (bands at 74 k-points) to 25 s (bands at 320 k-points) on 16 vCPUs (Intel Xeon), summing to 72 s.", "BoltzTraP2, band interpolation and Boltzmann transport (20 atoms, 11 bands, 528 irreducible k-points): 12 s on 4 vCPUs (Intel Xeon).", "Together these used 20 vCPU-minutes."]}}